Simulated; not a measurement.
{"formula": "Rb2AcOsO6", "space_group": "Fm-3m", "property": "a calculation that gave no result", "of": {"calculation": "magnetocrystalline anisotropy", "settings": {"functional": "r2SCAN", "self-consistent": false}}, "method": {"name": "magnetocrystalline anisotropy, for the crystal as relaxed in r²SCAN", "program": "dft"}, "notes": ["The remaining notes are on the crystal's structure and ground state.", "Without a U, r²SCAN can turn an insulating oxide or halide with moments into a metal.", "The magnetic orders were compared without spin–orbit coupling, which is strong on Os, and can change which is lowest.", "r²SCAN can give a metal moments that are too large, or that the real one lacks, and can choose the wrong order."], "caution": "The crystal's structure or ground state is in some doubt; see the notes after the results.", "structure": {"cell": {"a": 8.712}, "sites": [["Rb", "8c", 0.25, 0.25, 0.25], ["Ac", "4a", 0, 0, 0], ["Os", "4b", 0.5, 0.5, 0.5], ["O", "24e", 0.2838, 0, 0]], "relaxed_in": "r²SCAN", "starting_structure": "a calculated one from the Alexandria database"}, "ground_state": {"method": "r²SCAN", "program": "dft", "energy_above_hull_meV_per_atom": 16, "magnetic_order": "ferromagnetic"}, "notes_on_the_results": {"notes": ["No orbital moments are given, since the spins' response to spin–orbit coupling could not be solved. By its cubic symmetry the crystal has no anisotropy of second order.", "The remaining notes are on the crystal's structure and ground state.", "The Os ions lie on a symmetry axis and, by a rough count from the net moment, may have their d level partly filled. Uniform strains that split it led to no clearly lower state, but no run started from a Jahn–Teller distortion that alternates from ion to ion. So r²SCAN could have missed a gap that needs such a distortion, or an order of the orbitals or charges."]}, "run_times": {"this_calculation": ["r²SCAN single point with force-theorem magnetic anisotropy, stopped by an error (10 atoms, 6×6×6 k-mesh, spin-polarised): 40 s on 16 vCPUs (Intel Xeon)."]}}